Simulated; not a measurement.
{"formula": "V4Mo3Fe", "space_group": "P4/mmm", "property": "relaxed structure and formation energy", "method": {"name": "r²SCAN", "program": "dft", "known_error": "On magnetic metals in our tests, it missed measured formation enthalpies by 0.08 eV per atom and volumes by 2% on average. Its competing phases and elements may have used any of our builds. Put on one zero, their energies agreed within 0.13 meV per atom in nine of ten, but about one magnetic run in fifty ended in another state."}, "notes": ["A learned potential took the relaxation's first steps, and DFT finished it. No distortion of lower symmetry was looked for, except any that an order of spins or orbitals brings, so the crystal may be unstable against one.", "The hull is built from a list of measured and predicted phases of these elements, in the same method. Most of those were relaxed by a learned potential and then loosely by DFT, which in a few left the potential's cell as it was.", "In our tests the cohesive energies of 22 transition metals missed by 0.4 eV per atom on average, and a compound carries its elements' errors in proportion.", "The states at the Fermi level are averaged over about 0.1 eV.", "A label such as V1 counts that element's sites, in the structure's order.", "The formation energy is relative to bcc V, bcc Mo and ferromagnetic bcc Fe.", "Our list of phases has no other structure of this formula, so none was compared.", "r²SCAN puts the magnetic metals Cr, Fe and Co too low in energy beside many of their compounds, so one that has been made can seem unstable, most of all where that element is among its competing phases. In our tests, the formation energies of CoSb, Co₂P, Zr₂Co, HfCo₂, FeGe, FeSi and Cr₃Si lay about 0.1 to 0.2 eV per atom above measured ones, but those of Pt's alloys with Cr or Fe (CrPt₃, FePt, FePt₃ and Fe₃Pt) lay about as far below.", "r²SCAN can give a metal moments that are too large, or that the real one lacks, and can choose the wrong order."], "caution": "Some of these results are doubtful; see the notes after them.", "values": {"formation_energy_eV_per_atom": -0.104, "energy_above_hull_meV_per_atom": 23, "cohesive_energy_eV_per_atom": 5.13, "band_gap_eV": 0.0, "states_at_fermi_level_per_eV_per_atom": 0.59, "unenhanced_sommerfeld_coefficient_mJ_per_K2_per_mol_of_atoms": 1.39, "density_g_per_cm3": 8.15, "volume_Å3_per_atom": 13.94, "magnetic_order": "antiferromagnetic", "kind_of_order_is_decided_in_this_method": false, "net_moment_μB_per_formula_unit": 0.0, "dimensions_of_bonding": 3, "is_polar": false, "nearest_neighbours_Å": {"V–Fe": 2.59, "V–Mo": 2.62}, "neighbours": {"V1": "8 Mo (4 at 2.64 and 4 at 2.65 Å) and 6 V (5 at 3.04 and 1 at 3.08 Å)", "V2": "4 Fe at 2.59 Å, 4 Mo at 2.62 Å and 6 V (1 at 2.90 and 5 at 3.04 Å)", "Mo1": "8 V at 2.65 Å and 6 Mo (4 at 3.04 and 2 at 3.08 Å)", "Mo2": "8 V (4 at 2.62 and 4 at 2.64 Å), 1 Fe at 2.95 Å and 5 Mo (4 at 3.04 and 1 at 3.08 Å)", "Fe": "8 V at 2.59 Å, 2 Mo at 2.95 Å and 4 Fe at 3.04 Å"}, "lowest_mixture_of_other_formulas": [{"formula": "VMo", "space_group": "Pm-3m", "share_of_atoms": 0.5, "formation_energy_eV_per_atom": -0.13, "structure_is_from": "OQMD"}, {"formula": "V3Mo2", "space_group": "R-3m", "share_of_atoms": 0.312, "formation_energy_eV_per_atom": -0.121, "structure_is_by_analogy": true}, {"formula": "VFe2", "space_group": "I4/mmm", "share_of_atoms": 0.188, "formation_energy_eV_per_atom": -0.127, "structure_is_by_analogy": true}], "energy_above_that_mixture_meV_per_atom": 23}, "structure": {"cell": {"a": 3.042, "c": 12.054}, "sites": [["V", "2g", 0, 0, 0.1278], ["V", "2g", 0, 0, 0.3798], ["Mo", "1c", 0.5, 0.5, 0], ["Mo", "2h", 0.5, 0.5, 0.2552], ["Fe", "1d", 0.5, 0.5, 0.5]], "relaxed_in": "r²SCAN", "before_relaxation": {"source": "a calculated one from the Alexandria database", "space_group": "P4/mmm", "cell": {"a": 3.039, "c": 12.084}, "sites": [["V", "2g", 0, 0, 0.129], ["V", "2g", 0, 0, 0.3826], ["Mo", "1c", 0.5, 0.5, 0], ["Mo", "2h", 0.5, 0.5, 0.2568], ["Fe", "1d", 0.5, 0.5, 0.5]]}}, "notes_on_the_results": {"notes": ["The magnetic order is undecided, since the lowest states are too close to rank with confidence."]}, "run_times": {"relaxation_and_ground_state": ["The learned potential PET-OMat, first guess at the structure, which DFT may not use (8 atoms): 13 s on 4 vCPUs (Intel Xeon).", "r²SCAN single point (8 atoms, 98 k-points, spin-polarised): 26 s on 4 vCPUs (AMD EPYC).", "r²SCAN relaxation, 3 runs (spin-polarised): from 12 s (8 atoms, 324 k-points, 6 steps) to 40 s (16 atoms, 392 k-points, 4 steps) on 16 vCPUs (AMD EPYC), summing to 67 s.", "r²SCAN single point, 12 runs: from 9 s (8 atoms, 392 k-points, light settings) to 49 s (16 atoms, 200 k-points, spin-polarised, light settings) on 4 vCPUs (AMD EPYC), summing to 4.4 min.", "r²SCAN single point, 5 runs (16 atoms, spin-polarised): from 17 s (200 k-points, light settings) to 32 s (392 k-points) on 16 vCPUs (AMD EPYC), summing to 1.8 min.", "r²SCAN single point with band energies (16 atoms, 392 k-points, bands at 120 k-points, spin-polarised): 41 s on 16 vCPUs (AMD EPYC).", "Together these used 78 vCPU-minutes."]}}